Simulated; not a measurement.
{"formula": "Rb2Al2O(BO3)2", "space_group": "P2_1/c", "property": "orbital make-up of the electronic states", "method": {"name": "r²SCAN, with Löwdin's projections of the states", "program": "our DFT code", "known_error": "In our tests on 61 crystals, our DFT code and VASP agreed within 0.05 eV on a centre and 1 point on a share nine times in ten, but another choice of orbitals often changes a share by 10 to 60% of itself, and typically moves a centre by 0.1 eV, or by 0.3 for an early metal's d and 0.7 for a metal's p."}, "notes": ["Our DFT code projects the states on free atoms' orbitals, made orthogonal by Löwdin's method, and our own script averages over energy, so counts and shares are approximate.", "A shell's centre is the mean energy of the middle 80% of its filled states, over all its element's atoms, and its marks are the means around their 10% and 90% points. Its count includes its share of the bonds, so a formally empty shell has one too.", "What a shell has below the lowest energy that is counted, as in the 2s bands of N, O and F, is left out, so its count can be short.", "Energies are from the valence-band top, and states are counted down to −12 eV, or −17 for Rb 4p. A shell may have gaps between its marks, so its centre is a mean and needn't be a level. Weight in a distant band can pull a mark far out, and the centre too.", "The shares of the highest filled and the lowest empty state are means over any states that are degenerate with them. Those within 0.3 eV can differ, since a flatter band nearby can outweigh that state.", "These states are calculated without spin–orbit coupling, which would split Rb 4p.", "The remaining notes are on the crystal's structure and ground state.", "The gap in r²SCAN is typically 20 to 30% too narrow, by our tests."], "caution": "Some of these results are doubtful; see the notes after them.", "structure": {"cell": {"a": 8.862, "b": 7.586, "c": 11.869, "beta": 103.67}, "sites": [["Rb", "4e", 0.0329, 0.1407, 0.1255], ["Rb", "4e", 0.454, 0.6322, 0.8529], ["Al", "4e", 0.1858, 0.5819, 0.1347], ["Al", "4e", 0.3427, 0.1242, 0.8787], ["B", "4e", 0.1564, 0.0869, 0.4104], ["B", "4e", 0.3163, 0.615, 0.5625], ["O", "4e", 0.0066, 0.0366, 0.3615], ["O", "4e", 0.1999, 0.6912, 0.6051], ["O", "4e", 0.2323, 0.038, 0.5201], ["O", "4e", 0.2359, 0.1804, 0.3436], ["O", "4e", 0.2799, 0.0339, 0.9966], ["O", "4e", 0.3105, 0.521, 0.2636], ["O", "4e", 0.4613, 0.689, 0.5862]], "relaxed_in": "r²SCAN", "starting_structure": "a measured one from the Crystallography Open Database"}, "values": {"filled_shells": {"Rb 4p": {"electrons_per_atom": 6.0, "centre_eV": -8.88, "lower_mark_eV": -9.0, "upper_mark_eV": -8.6}, "Al 3p": {"electrons_per_atom": 0.7, "centre_eV": -3.61, "lower_mark_eV": -6.7, "upper_mark_eV": -1.2}, "B 2p": {"electrons_per_atom": 1.1, "centre_eV": -4.28, "lower_mark_eV": -5.9, "upper_mark_eV": -3.1}, "O 2p": {"electrons_per_atom": 5.1, "centre_eV": -2.45, "lower_mark_eV": -5.9, "upper_mark_eV": -0.5}}, "shares_within_0.3_eV_of_the_valence_band_top_percent": {"O 2p": 98, "the rest": 2}, "shares_within_0.3_eV_of_the_conduction_band_bottom_percent": {"O 2p": 2, "Al 3p": 1, "the rest": 97}, "shares_of_the_highest_filled_state_percent": {"O 2p": 98, "the rest": 2}, "shares_of_the_lowest_empty_state_percent": {"the rest": 99}}, "ground_state": {"method": "r²SCAN", "program": "our DFT code", "energy_above_hull_meV_per_atom": 0, "magnetic_order": "none"}, "notes_on_the_results": {"notes": ["The highest energy at which Rb 4p holds most of the states is −8.57 eV, and the next band begins 1.30 eV above that.", "The rest of the states lies in shells that aren't named, such as most elements' outer s, or in no orbital, as between the atoms. At the conduction-band bottom it is so large that the named shells are a poor description. Most metals' empty p shells aren't projected on, so their neighbours' counts and shares take in part of that weight."]}, "run_times": {"this_property": ["Our DFT code, r²SCAN single point with density of states (52 atoms, 36 k-points, 280-point k-mesh for the density of states): 2.6 min on 16 vCPUs (AMD EPYC)."]}}